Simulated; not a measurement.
{"formula": "Au3AlBi", "space_group": "P-1", "property": "relaxed structure and formation energy", "method": {"name": "r²SCAN", "program": "dft", "known_error": "On compounds other than oxides and halides in our tests, it missed measured formation enthalpies by 0.06 eV per atom and volumes by 1.6% on average. Its competing phases and elements may have used any of our builds. Put on one zero, their energies agreed within 0.13 meV per atom in nine of ten, but about one magnetic run in fifty ended in another state."}, "notes": ["The values with spin–orbit coupling rest on a further run, with no atom moved. All the others leave it out.", "The hull is built from a list of measured and predicted phases of these elements, in the same method. Most of those were relaxed by a learned potential and then loosely by DFT, which in a few left the potential's cell as it was.", "In our tests the cohesive energies of 22 transition metals missed by 0.4 eV per atom on average, and a compound carries its elements' errors in proportion.", "Without spin–orbit coupling, which lowers free atoms of Tl, Pb, Bi and Po, the cohesive energy is too high.", "The states at the Fermi level are averaged over about 0.1 eV.", "A label such as Au1 counts that element's sites, in the structure's order.", "The formation energy is relative to fcc Au, fcc Al and rhombohedral Bi.", "Our list of phases has no other structure of this formula, so none was compared."], "structure": {"cell": {"a": 5.284, "b": 6.669, "c": 6.732, "alpha": 63.93, "beta": 85.07, "gamma": 81.08}, "sites": [["Au", "1a", 0, 0, 0], ["Au", "1g", 0, 0.5, 0.5], ["Au", "2i", 0.0128, 0.1935, 0.301], ["Au", "2i", 0.3415, 0.5754, 0.1347], ["Al", "2i", 0.1889, 0.3799, 0.9013], ["Bi", "2i", 0.4421, 0.8101, 0.3871]], "relaxed_in": "r²SCAN", "before_relaxation": {"source": "a calculated one from the Alexandria database", "space_group": "P-1", "cell": {"a": 5.35, "b": 6.709, "c": 6.771, "alpha": 63.56, "beta": 86.73, "gamma": 82.22}, "sites": [["Au", "1a", 0, 0, 0], ["Au", "1g", 0, 0.5, 0.5], ["Au", "2i", 0.0175, 0.1936, 0.302], ["Au", "2i", 0.3417, 0.5795, 0.1308], ["Al", "2i", 0.1916, 0.3786, 0.9011], ["Bi", "2i", 0.4474, 0.8052, 0.3986]]}}, "values": {"formation_energy_eV_per_atom": -0.104, "energy_above_hull_meV_per_atom": 100, "cohesive_energy_eV_per_atom": 3.33, "band_gap_eV": 0.0, "states_at_fermi_level_per_eV_per_atom": 0.29, "unenhanced_sommerfeld_coefficient_mJ_per_K2_per_mol_of_atoms": 0.69, "density_g_per_cm3": 13.05, "volume_Å3_per_atom": 21.05, "magnetic_order": "none", "formation_energy_with_spin_orbit_eV_per_atom": -0.097, "band_gap_with_spin_orbit_eV": 0.0, "states_at_fermi_level_with_spin_orbit_per_eV_per_atom": 0.29, "dimensions_of_bonding": 3, "is_polar": false, "nearest_neighbours_Å": {"Au–Al": 2.52, "Au–Bi": 2.89}, "neighbours": {"Au1": "2 Al at 2.65 Å, 4 Au (2 at 2.85 and 2 at 2.92 Å) and 2 Bi at 3.33 Å", "Au2": "2 Al at 2.69 Å, 4 Au (2 at 2.83 and 2 at 2.89 Å) and 4 Bi (2 at 3.18 and 2 at 3.26 Å)", "Au3": "2 Al at 2.58 and 2.64 Å, 5 Au at 2.80 to 3.25 Å and 3 Bi (1 at 3.02, 1 at 3.05 and 1 at 3.70 Å)", "Au4": "3 Al (1 at 2.52, 1 at 2.68 and 1 at 2.79 Å), 5 Au at 2.77 to 3.25 Å and 2 Bi at 2.89 and 3.28 Å", "Al": "7 Au at 2.52 to 2.79 Å, 1 Al at 2.96 Å and 1 Bi at 3.15 Å", "Bi": "9 Au at 2.89 to 3.74 Å, 1 Al at 3.15 Å and 2 Bi at 3.62 and 3.69 Å [1 more Al at 3.70 Å]"}, "lowest_mixture_of_other_formulas": [{"formula": "Au8Al3", "space_group": "R-3c", "share_of_atoms": 0.55, "formation_energy_eV_per_atom": -0.274, "structure_is_from": "the Materials Project"}, {"formula": "Au4Al", "space_group": "P2_13", "share_of_atoms": 0.25, "formation_energy_eV_per_atom": -0.212, "structure_is_from": "the Materials Project"}, {"formula": "Bi", "share_of_atoms": 0.2}], "energy_above_that_mixture_meV_per_atom": 100}, "notes_on_the_results": {"notes": ["DFT reaches this structure both by itself and after a learned potential has taken the relaxation's first steps. No distortion of lower symmetry was looked for, except any that an order of spins or orbitals brings, so the crystal may be unstable against one.", "No lower state came from starting with parallel or opposed spins."]}, "run_times": {"relaxation_and_ground_state": ["The learned potential PET-MAD, first guess at the structure, which DFT may not use (10 atoms): 10 s on 4 vCPUs (Intel Xeon).", "r²SCAN single point, 2 runs (10 atoms, spin-polarised): 25 s (48 k-points) and 27 s (60 k-points) on 4 vCPUs (Intel Xeon).", "r²SCAN single point, 13 runs: from 7 s (10 atoms, 175 k-points, light settings) to 56 s (20 atoms, 90 k-points, spin-polarised, light settings) on 16 vCPUs (Intel Xeon), summing to 4.8 min.", "r²SCAN relaxation, 2 runs (10 atoms): 18 s (80 k-points, 5 steps) and 78 s (210 k-points, 10 steps) on 16 vCPUs (Intel Xeon).", "r²SCAN single point with band energies (10 atoms, 240 k-points, bands at 554 k-points): 31 s on 16 vCPUs (Intel Xeon).", "r²SCAN single point with density of states (10 atoms, 96 k-points, 768-point k-mesh for the density of states): 17 s on 16 vCPUs (Intel Xeon).", "r²SCAN+SOC single point with density of states (10 atoms, 96 k-points, 768-point k-mesh for the density of states): 2.3 min on 16 vCPUs (Intel Xeon).", "Together these used 2.6 vCPU-hours."]}}